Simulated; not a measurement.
{"material": "amorphous C₇₃H₂₇ at 2.521 g/cm³", "family": "covalent amorphous films", "design": {"base": "C", "second": "H", "second_percent": 27, "third": null, "third_percent": 0, "fourth": null, "fourth_percent": 0, "packing": 88}, "nominal_atomic_percent": {"C": 73.0, "H": 27.0}, "method": "One cell of this glass, which learned potentials quenched from the melt and DFT then relaxed. One cell's values scatter about the glass's. Springs hindered gas molecules from forming while it was hot, and where there is Si they also hinder any O from bonding to C or H. The density is an input. So fast a quench leaves far more dangling bonds than a real film has, and the composition may really crystallise or unmix. VASP then calculated the cells in r²SCAN+rVV10 at one k-point, without spin. A learned potential proposes how the ions follow a strain or a field, and directions in which it slides are pinned. That can leave one cell's modulus a fifth too high. The moduli are Voigt's averages, an upper bound. Neighbours are counted within 0.4 Å of the sum of their covalent radii but not across four-membered rings, and their means are over the atoms other than hydrogen. The mean bond length averages each kind of bond's median, and leaves out bonds to hydrogen. The formation energy is from the elements' crystals and molecules, with no correction. The electrons' responses are plain r²SCAN's. The spectrum is of independent electrons on a finer mesh, with the empty bands raised by HSE06's shift. The index is at 633 nm, from ε∞ in a finite field, with that spectrum's dispersion.", "check_against_measurements": {"summary": "Against measurements on deposited films, at their measured densities, this method's mean error, and its root-mean-square error in a change, were: Young's modulus 15% high and 31% (9 cases, and 4 with no value); index 31% high and 76% (10 cases, and 7 with no value); dielectric constant κ 4% low and 23% (13 cases, and 1 with no value). Over amorphous materials of all sorts, they were 1% high and 2% for 50 bond lengths, and 1% high and 13% for 53 coordination numbers. The index did no better than predicting no change. No formation energy or thermal conductivity was compared.", "properties": {"Young's modulus": {"bar": "missed, with an error in a change of 31%, against a bar of 22% and 143% for predicting no change", "least_change_taken_as_resolved": "37%"}, "dielectric constant κ": {"bar": "missed, with an error in a change of 23%, against a bar of 15% and 40% for predicting no change", "least_change_taken_as_resolved": "27%"}, "mean bond length": {"bar": "missed, with an error in a change of 2.7% among films, against a bar of 2% and 22% for predicting no change", "least_change_taken_as_resolved": "4%"}, "mean coordination number": {"bar": "missed, with an error in a change of 13% (15% among films), against a bar of 10% and 69% for predicting no change", "least_change_taken_as_resolved": "17%"}}, "failed": {"refractive index": "an error in a change of 76%, against a bar of 3.5% and 18% for predicting no change"}}, "atoms_in_the_cell": {"C": 92, "H": 34}, "density_g_per_cm3": 2.521, "youngs_modulus_gpa": 399.32, "mean_coordination": 3.609, "mean_bond_length_angstrom": 1.51, "formation_energy_ev_per_atom": 0.341, "pressure_gpa": 15.628, "bulk_modulus_gpa": 244.643, "shear_modulus_gpa": 162.595, "failures": [], "structure_from_the_learned_potential": {"cubic_cell_side_angstrom": 9.087, "positions_angstrom": {"C": [[4.071, 6.208, 7.556], [5.758, 7.948, 4.64], [2.097, 6.666, 2.908], [4.456, 5.186, 3.777], [7.144, 4.192, 5.517], [3.76, 4.718, 1.503], [8.192, 5.771, 0.616], [7.307, 3.022, 7.514], [2.033, 6.739, 1.429], [6.113, 3.578, 7.968], [8.663, 5.482, 2.069], [3.623, 8.945, 2.129], [7.983, 3.373, 3.629], [1.431, 4.82, 4.628], [1.469, 3.903, 0.987], [0.221, 3.103, 6.035], [8.107, 6.557, 3.082], [0.074, 5.435, 4.821], [3.411, 0.153, 8.106], [3.073, 5.862, 0.693], [1.062, 3.343, 4.706], [2.778, 4.424, 0.44], [5.99, 2.152, 2.692], [1.939, 5.184, 3.226], [4.33, 8.177, 1.191], [4.1, 4.75, 7.302], [5.985, 0.701, 0.352], [2.135, 0.059, 7.359], [5.46, 4.322, 7.044], [7.826, 4.718, 4.387], [6.981, 5.903, 3.858], [7.651, 7.827, 2.421], [0.317, 3.825, 0.012], [8.252, 3.265, 0.863], [5.098, 3.306, 9.007], [8.783, 0.045, 4.694], [5.742, 5.583, 2.965], [7.466, 0.487, 0.057], [0.009, 8.436, 7.724], [2.331, 0.336, 1.73], [0.808, 2.125, 2.453], [2.069, 8.127, 0.848], [1.505, 0.897, 3.007], [4.914, 1.839, 0.361], [7.757, 8.208, 8.417], [8.338, 0.728, 1.254], [6.557, 7.561, 1.421], [1.97, 8.187, 6.46], [5.129, 7.937, 3.445], [3.322, 4.614, 2.921], [0.402, 3.295, 3.277], [0.501, 8.912, 3.341], [1.745, 2.533, 1.37], [5.411, 6.995, 2.295], [5.814, 4.361, 5.752], [8.637, 8.829, 2.184], [3.562, 6.683, 8.68], [5.038, 3.896, 1.32], [7.264, 6.913, 0.216], [7.616, 4.619, 1.406], [4.608, 4.241, 4.922], [3.675, 3.81, 8.392], [0.857, 4.555, 2.356], [6.731, 3.236, 2.861], [3.176, 2.608, 7.678], [8.695, 7.751, 5.369], [1.183, 7.544, 3.708], [6.288, 0.112, 6.693], [5.665, 8.637, 0.919], [8.766, 2.005, 1.537], [7.043, 8.191, 7.116], [4.612, 0.916, 5.3], [2.191, 2.399, 5.037], [9.045, 5.196, 8.618], [7.895, 3.44, 6.356], [3.363, 8.075, 0.023], [2.35, 5.247, 5.7], [0.855, 0.379, 7.954], [0.002, 6.806, 4.245], [2.925, 2.873, 6.32], [4.108, 8.887, 3.355], [7.473, 7.191, 6.095], [6.497, 6.78, 5.057], [2.456, 1.54, 0.826], [3.676, 0.68, 4.35], [4.831, 2.412, 1.825], [6.252, 4.432, 2.064], [3.445, 4.286, 5.996], [2.449, 1.362, 4.181], [3.437, 1.497, 8.763], [0.595, 7.666, 6.554], [5.604, 9.067, 5.483]], "H": [[0.374, 2.07, 6.336], [3.899, 2.203, 2.323], [4.566, 1.708, 6.017], [7.788, 6.308, 6.64], [6.22, 1.177, 3.09], [4.262, 0.025, 7.452], [1.792, 7.869, 4.538], [1.83, 5.386, 6.646], [4.141, 6.129, 4.21], [0.663, 6.624, 6.827], [3.095, 6.952, 3.195], [1.181, 8.24, 0.278], [9.066, 5.475, 5.893], [7.825, 0.522, 4.512], [2.79, 6.201, 5.449], [0.851, 5.785, 8.424], [7.812, 1.133, 8.377], [4.462, 6.871, 6.797], [6.508, 6.438, 8.669], [4.66, 3.231, 4.508], [3.266, 3.553, 3.153], [0.627, 3.143, 8.323], [7.903, 2.557, 4.346], [5.758, 6.166, 5.568], [6.092, 0.999, 7.265], [7.933, 2.376, 8.052], [0.275, 0.705, 5.324], [7.143, 8.347, 3.247], [7.406, 2.878, 0.35], [0.731, 1.144, 8.691], [0.846, 3.636, 6.745], [1.066, 6.391, 1.135], [8.449, 5.148, 7.716], [2.817, 7.72, 6.004]]}}, "structure_relaxed_by_dft": {"cubic_cell_side_angstrom": 9.087, "positions_angstrom": {"C": [[4.066, 6.223, 7.54], [5.741, 7.954, 4.645], [2.108, 6.679, 2.907], [4.478, 5.178, 3.788], [7.162, 4.216, 5.555], [3.775, 4.731, 1.505], [8.193, 5.752, 0.615], [7.309, 2.987, 7.515], [2.044, 6.741, 1.426], [6.124, 3.563, 7.977], [8.668, 5.483, 2.071], [3.609, 8.964, 2.09], [7.995, 3.371, 3.654], [1.448, 4.824, 4.631], [1.472, 3.916, 0.998], [0.24, 3.125, 6.057], [8.103, 6.557, 3.091], [0.086, 5.441, 4.831], [3.38, 0.175, 8.069], [3.097, 5.876, 0.692], [1.071, 3.353, 4.717], [2.795, 4.434, 0.446], [5.984, 2.135, 2.713], [1.96, 5.196, 3.232], [4.278, 8.263, 1.121], [4.122, 4.762, 7.303], [5.986, 0.687, 0.367], [2.115, 0.082, 7.317], [5.48, 4.316, 7.056], [7.841, 4.718, 4.407], [6.992, 5.893, 3.879], [7.639, 7.816, 2.401], [0.33, 3.817, 0.014], [8.254, 3.261, 0.866], [5.102, 3.306, 9.017], [8.771, 0.054, 4.709], [5.777, 5.561, 2.995], [7.468, 0.466, 0.067], [0.005, 8.431, 7.724], [2.294, 0.335, 1.718], [0.805, 2.128, 2.458], [2.028, 8.13, 0.831], [1.504, 0.904, 3.002], [4.904, 1.831, 0.363], [7.757, 8.189, 8.417], [8.349, 0.72, 1.254], [6.541, 7.527, 1.403], [1.956, 8.205, 6.42], [5.128, 7.927, 3.427], [3.343, 4.624, 2.923], [0.407, 3.301, 3.286], [0.497, 8.919, 3.362], [1.743, 2.542, 1.368], [5.444, 6.921, 2.334], [5.824, 4.344, 5.76], [8.648, 8.816, 2.188], [3.562, 6.707, 8.664], [5.052, 3.892, 1.333], [7.259, 6.881, 0.2], [7.631, 4.604, 1.42], [4.62, 4.23, 4.928], [3.691, 3.82, 8.397], [0.869, 4.561, 2.363], [6.744, 3.214, 2.872], [3.175, 2.624, 7.679], [8.679, 7.75, 5.384], [1.187, 7.555, 3.713], [6.262, 0.09, 6.716], [5.646, 8.615, 0.907], [8.754, 1.998, 1.553], [7.008, 8.167, 7.133], [4.608, 0.917, 5.295], [2.206, 2.401, 5.029], [9.047, 5.188, 8.614], [7.913, 3.457, 6.388], [3.322, 8.109, 9.068], [2.365, 5.259, 5.706], [0.836, 0.393, 7.922], [0.007, 6.814, 4.254], [2.938, 2.883, 6.323], [4.134, 8.912, 3.315], [7.454, 7.186, 6.099], [6.477, 6.78, 5.066], [2.438, 1.545, 0.817], [3.699, 0.695, 4.313], [4.828, 2.406, 1.836], [6.272, 4.409, 2.082], [3.457, 4.296, 6.002], [2.464, 1.383, 4.158], [3.429, 1.507, 8.756], [0.592, 7.666, 6.552], [5.598, 9.066, 5.483]], "H": [[0.391, 2.091, 6.371], [3.889, 2.191, 2.329], [4.539, 1.705, 6.018], [7.77, 6.285, 6.626], [6.194, 1.163, 3.136], [4.238, 0.043, 7.421], [1.808, 7.886, 4.536], [1.848, 5.399, 6.654], [4.166, 6.131, 4.21], [0.695, 6.622, 6.816], [3.111, 6.968, 3.18], [1.126, 8.208, 0.272], [0.003, 5.486, 5.906], [7.806, 0.525, 4.532], [2.793, 6.219, 5.455], [0.858, 5.778, 8.418], [7.81, 1.108, 8.383], [4.408, 6.893, 6.759], [6.522, 6.399, 8.63], [4.664, 3.216, 4.522], [3.278, 3.558, 3.141], [0.638, 3.13, 8.323], [7.912, 2.561, 4.375], [5.717, 6.185, 5.571], [6.046, 0.967, 7.302], [7.922, 2.306, 8.025], [0.268, 0.716, 5.343], [7.099, 8.347, 3.208], [7.413, 2.884, 0.338], [0.724, 1.153, 8.669], [0.865, 3.68, 6.754], [1.092, 6.349, 1.132], [8.449, 5.136, 7.709], [2.806, 7.744, 5.962]]}}, "run_times": ["melt and quenches on learned NEPs in LAMMPS, and an anneal on PET-MAD-S 1.6, 6 runs (125 to 126 atoms): 5,678 to 8,336 s each on 4 vCPUs (AMD EPYC).", "r²SCAN+rVV10 relaxation in VASP, 5 runs (125 to 126 atoms): 328 to 1,178 s each on 16 vCPUs (AMD EPYC, Intel Xeon).", "a step, with no result, 3 runs: 57 to 75 s each on 16 vCPUs (AMD EPYC).", "r²SCAN+rVV10 elastic constants in VASP, with no result: 549 s on 16 vCPUs (AMD EPYC).", "HSE06 levels in VASP, 3 runs (125 to 126 atoms): 82 to 449 s each on 16 vCPUs (AMD EPYC).", "r²SCAN optical spectrum in VASP, 3 runs (125 to 126 atoms): 252 to 403 s each on 16 vCPUs (AMD EPYC, Intel Xeon).", "r²SCAN+rVV10 elastic constants in VASP, 4 runs (126 atoms): 760 to 1,132 s each on 16 vCPUs (AMD EPYC)."]}